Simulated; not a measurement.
{"formula": "NaCN2H", "space_group": "Pbcm", "property": "lattice thermal conductivity", "of": {"temperature_K": 300}, "method": {"name": "the phonons' Boltzmann equation with three-phonon, four-phonon and isotope scattering, and wave-like tunnelling between branches, on forces from r²SCAN", "program": "The DFT code, phono3py 4.13 and FourPhonon 1.3, with our own scripts for the force constants", "known_error": "In our tests near 300 K, some in PBEsol, crystals that were too anharmonic for this method or had imaginary modes came out at 0.3 to 4 times the measured value."}, "notes": ["An element's sites are numbered in the order in which the structure lists them.", "Wavevectors q are in the reciprocal axes of the conventional cell.", "The remaining notes are on the crystal's structure and ground state.", "The gap in r²SCAN is typically 20 to 30% too narrow, by our tests."], "caution": "Some of these results are doubtful; see the notes after them.", "values": {"conductivity_W_per_m_K": null}, "structure": {"cell": {"a": 3.461, "b": 10.395, "c": 6.424}, "sites": [["Na", "4c", 0.2326, 0.25, 0], ["C", "4d", 0.1964, 0.5494, 0.25], ["N", "4d", 0.119, 0.4299, 0.25], ["N", "4d", 0.2946, 0.6593, 0.25], ["H", "4d", 0.1712, 0.9133, 0.25]], "relaxed_in": "r²SCAN", "starting_structure": "a measured one from the Crystallography Open Database"}, "ground_state": {"method": "r²SCAN", "program": "dft", "energy_above_hull_meV_per_atom": 41, "magnetic_order": "none"}, "notes_on_the_results": {"notes": ["The conductivity isn't settled, since the calculation gives its phonons a mean width of 26.2% of their frequencies, counting none as over 100%, which is too wide for the method, whose limit is 8%. That width may be the method's error, since the crystal has stiff bonds, with phonons up to 3468 cm⁻¹, and where such bonds swing, as in a molecular ion, this method can overstate four-phonon scattering. Without four-phonon scattering, whose calculated rates are unsure once they are so high, the mean width would be 2.7%. The fitted force constants give no imaginary phonon.", "The solution itself came to 1.70 W/(m K), as a mean over directions. That and the figures below may be far off, and count as no values. In our tests, crystals that were too anharmonic mostly came out at 0.4 to 0.9 times their measured conductivities, but CuI at 4 times. The force constants were fitted to the forces in 70 randomly displaced supercells, with Born charges found by perturbation theory with r²SCAN.", "By direction, the solution came to 2.79 W/(m K) along a, 1.46 along b and 0.86 along c.", "The heat capacity is 2.27 MJ/(m³ K). In displacements as large as classical thermal motion's, the cubic forces are 19% of the harmonic ones. The strongest bonds set that figure, which says little of a loosely held atom. Over all the modes, most of which carry little heat, the phonons' widths are on average 26.2% of their frequencies, and would be 2.7% without four-phonon scattering. Four-phonon collisions make 53% of the scattering of those that carry the heat.", "Half of the heat is carried by phonons below 53 cm⁻¹, and nine tenths below 153, in a spectrum that reaches 3468 and whose widest gap runs from 2238 to 3458. Half is carried by free paths of over 4.4 nm, in modes that hold 0.72% of the heat capacity. Half is carried by phonons that are faster than 2.7 km/s, and half by those that live longer than 1.4 ps. These medians follow whichever modes still carry the heat, so more scattering can raise them. Those figures are of the mean over directions. In the worst one, half of the heat is carried by modes that hold 0.32% of the heat capacity, and the carriers' velocities have a median component that way of 2.1 km/s, and their lifetimes a median of 1.5 ps. In the best, those are 0.42%, 2.1 km/s and 1.5 ps.", "By frequency, 35% of the heat is carried below 40 cm⁻¹, and from there, in steps of 20 cm⁻¹, the shares are 21, 14, 8, 4, 4, 4, 3 and 2%, with 4% above 200. By branch, counted from the lowest at each wavevector, the first 6 carry 21, 34, 19, 5, 2 and 1%, and the other 54 together 19%.", "These are the 8 modes with the largest shares of the heat on this mesh of 455 wavevectors, each with its number of equivalent wavevectors, its frequency, speed and lifetime, and their joint share: branch 2 at q = (1/13, 0, 1/7), ×4, 33 cm⁻¹, 3.0 km/s, 9.9 ps, 3.8%; branch 2 at q = (0, 1/5, 1/7), ×4, 33 cm⁻¹, 3.3 km/s, 7.9 ps, 3.5%; branch 3 at q = (1/13, 0, 0), ×2, 36 cm⁻¹, 4.8 km/s, 6.0 ps, 3.5%; branch 3 at q = (1/13, 1/5, 0), ×4, 55 cm⁻¹, 5.3 km/s, 2.8 ps, 3.3%; branch 2 at q = (1/13, 1/5, 1/7), ×8, 39 cm⁻¹, 3.1 km/s, 4.4 ps, 3.2%; branch 2 at q = (1/13, 0, 0), ×2, 21 cm⁻¹, 2.8 km/s, 15 ps, 3.0%; branch 3 at q = (0, 0, 1/7), ×2, 38 cm⁻¹, 5.0 km/s, 4.0 ps, 2.6%; branch 3 at q = (0, 1/5, 0), ×2, 44 cm⁻¹, 6.2 km/s, 3.2 ps, 2.6%. The modes nearest Γ also stand for the longer waves that the mesh misses, so their shares, and those of the lowest frequencies, depend on the mesh. The four-phonon rates are sampled at random, so the lifetime and share of a mode that is scattered mostly that way can be far off.", "It would be 88% higher without four-phonon scattering, the same with one isotope of each element, and the same by relaxation times. Tunnelling between modes gives 65% of it, or 1.1 W/(m K), which is left out of the shares of the heat above. Our own correction for the longest sound waves, which phono3py's mesh samples poorly, gives 6% of the conductivity. In grains of 100 nm, whose walls scatter every phonon, it is 1.64 W/(m K), or 96% as much. That includes 1.1 W/(m K) of tunnelling, which was calculated again with the walls' scattering added to the modes' widths. Of the heat in those grains, tunnelling aside, half is carried below 56 cm⁻¹ and nine tenths below 158, and the lowest three branches carry 70%. With tunnelling, the conductivity within such a grain is 2.71 W/(m K) along a, 1.41 along b and 0.80 along c. Tunnelling isn't calculated again for the mean values without four-phonon scattering and with one isotope of each element, but is held at 1.1 W/(m K).", "By the fitted force constants, the lowest optical mode at Γ is 67 cm⁻¹, moving the atoms mostly along c, with 50% of its kinetic energy on Na and 43% on N (26% on N1 and 18% on N2); and the lowest mode of the waves that double the cell, at q = (0, 1/2, 0), is 41 cm⁻¹, moving the atoms mostly along c, with 45% of its kinetic energy on N (24% on N2 and 21% on N1), 39% on Na and 13% on C. A mode can be low because its atoms are heavy, so these shares needn't show which atom is held most loosely.", "At 300 K its phonons are strongly damped. Heat then also shifts their frequencies, which is left out, and can change the value by a third or more. The widths and the four-phonon share may be too high, and the conductivity too low, since the crystal has stiff bonds, with phonons up to 3468 cm⁻¹, and where such bonds swing, as in a molecular ion, this method can overstate four-phonon scattering. Hydrogen's zero-point motion is large, and its effect on the force constants is left out. In our test, r²SCAN gave LiH 1.5 times its measured conductivity, and NaH 3 times a pressed pellet's.", "A separate calculation of its harmonic spectrum, by frozen waves, found no imaginary mode at its own wavevectors."]}, "run_times": {"this_property": ["Drawing of randomly displaced supercells: 2 s on 4 vCPUs (AMD EPYC).", "r²SCAN single point, 58 runs: from 4 s (80 atoms, 4 k-points) to 17 s (100 atoms, 8 k-points) on 16 vCPUs, summing to 7.7 min.", "r²SCAN single point, 16 runs: from 14 s (60 atoms, 4 k-points) to 18 s (100 atoms, 2 k-points) on 4 vCPUs (AMD EPYC), summing to 4.3 min.", "r²SCAN DFPT permittivity and Born charges with their ground state (20 atoms, 48 k-points, further k-points of its own for the field's response): 19 s on 4 vCPUs (Intel Xeon 6975P-C).", "phono3py and FourPhonon, phonon Boltzmann transport with three-phonon scattering and randomly sampled four-phonon processes, after a fit of force constants to given forces (20 atoms, 455 three-phonon q-points): 3.7 min on 16 vCPUs (AMD EPYC).", "Together these used 3.3 vCPU-hours."]}}